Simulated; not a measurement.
{"formula": "LaPd4Ga2Al", "space_group": "R-3m", "property": "relaxed structure and formation energy", "method": {"name": "r²SCAN", "program": "dft", "known_error": "On alloys and other crystals with few anions or none in our tests, it missed measured formation enthalpies by 0.05 eV per atom and volumes by 1.5% on average. Its competing phases and elements may have used any of our builds. Put on one zero, their energies agreed within 0.13 meV per atom in nine of ten, but about one magnetic run in fifty ended in another state."}, "notes": ["A learned potential took the relaxation's first steps, and DFT finished it. No distortion of lower symmetry was looked for, except any that an order of spins or orbitals brings, so the crystal may be unstable against one.", "The hull is built from a list of measured and predicted phases of these elements, in the same method. Most of those were relaxed by a learned potential and then loosely by DFT, which in a few left the potential's cell as it was.", "In our tests the cohesive energies of 22 transition metals missed by 0.4 eV per atom on average, and a compound carries its elements' errors in proportion.", "The states at the Fermi level are averaged over about 0.1 eV.", "A label such as Pd1 counts that element's sites, in the structure's order.", "Our list of phases has no other structure of this formula, so none was compared."], "values": {"formation_energy_eV_per_atom": -0.804, "energy_above_hull_meV_per_atom": 61, "cohesive_energy_eV_per_atom": 4.5, "band_gap_eV": 0.0, "states_at_fermi_level_per_eV_per_atom": 0.5, "unenhanced_sommerfeld_coefficient_mJ_per_K2_per_mol_of_atoms": 1.18, "density_g_per_cm3": 8.59, "volume_Å3_per_atom": 17.66, "magnetic_order": "none", "dimensions_of_bonding": 3, "is_polar": false, "nearest_neighbours_Å": {"Pd–Al": 2.48, "Pd–Ga": 2.54, "La–Pd": 3.14}, "neighbours": {"La": "6 Pd at 3.14 Å and 6 Ga at 3.51 Å", "Pd1": "3 Al at 2.61 Å, 4 Ga (1 at 2.72 and 3 at 2.73 Å) and 6 Pd (3 at 2.95 and 3 at 3.00 Å)", "Pd2": "1 Al at 2.48 Å, 3 Ga at 2.54 Å, 3 Pd at 3.00 Å and 3 La at 3.14 Å", "Ga": "7 Pd (3 at 2.54, 1 at 2.72 and 3 at 2.73 Å), 3 Al at 3.15 Å and 3 La at 3.51 Å", "Al": "8 Pd (2 at 2.48 and 6 at 2.61 Å) [cube]"}, "lowest_mixture_of_other_formulas": [{"formula": "LaPd6Ga4", "space_group": "P-6m2", "share_of_atoms": 0.344, "formation_energy_eV_per_atom": -0.795, "structure_is_from": "Alexandria"}, {"formula": "PdAl", "space_group": "P2_13", "share_of_atoms": 0.25, "formation_energy_eV_per_atom": -0.926, "structure_is_from": "the Materials Project"}, {"formula": "LaPd2Ga", "space_group": "Pnma", "share_of_atoms": 0.25, "formation_energy_eV_per_atom": -0.898, "structure_is_from": "the Materials Project"}, {"formula": "LaPd2Ga2", "space_group": "P4/nmm", "share_of_atoms": 0.156, "formation_energy_eV_per_atom": -0.87, "structure_is_from": "the Materials Project"}], "energy_above_that_mixture_meV_per_atom": 61}, "structure": {"cell": {"a": 4.302, "c": 26.456}, "sites": [["La", "3a", 0, 0, 0], ["Pd", "6c", 0, 0, 0.1367], ["Pd", "6c", 0, 0, 0.4061], ["Ga", "6c", 0, 0, 0.2397], ["Al", "3b", 0, 0, 0.5]], "relaxed_in": "r²SCAN", "before_relaxation": {"source": "a calculated one from the Alexandria database", "space_group": "R-3m", "cell": {"a": 4.35, "c": 26.361}, "sites": [["La", "3a", 0, 0, 0], ["Pd", "6c", 0, 0, 0.1362], ["Pd", "6c", 0, 0, 0.4048], ["Ga", "6c", 0, 0, 0.241], ["Al", "3b", 0, 0, 0.5]]}}, "notes_on_the_results": {"notes": ["The formation energy is relative to double hcp La, fcc Pd (ferromagnetic in r²SCAN, unlike the real metal; the moments lower that metal by about 10 meV per Pd atom), α-Ga and fcc Al.", "No lower state came from starting with parallel spins."]}, "run_times": {"relaxation_and_ground_state": ["The learned potential PET-MAD, first guess at the structure, which DFT may not use (8 atoms): 19 s on 4 vCPUs (Intel Xeon).", "r²SCAN single point, 5 runs (8 atoms): from 8 s (81 k-points, spin-polarised) to 16 s (722 k-points) on 4 vCPUs, summing to 57 s.", "r²SCAN relaxation (8 atoms, 338 k-points, 5 steps): 8 s on 16 vCPUs (AMD EPYC).", "r²SCAN single point with band energies (8 atoms, 392 k-points, bands at 156 k-points): 9 s on 16 vCPUs (AMD EPYC).", "Together these used 9.6 vCPU-minutes."]}}